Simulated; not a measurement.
{"formula": "Sr2GaTaO6", "space_group": "I4/m", "property": "electronic permittivity and Born charges", "method": {"name": "HSE06 perturbation theory, with the ions held, on the structure from r²SCAN", "program": "dft", "known_error": "In our tests of HSE06 on 19 crystals without moments, the electronic permittivity was typically 2% from the measured one, and at worst 35% too low."}, "notes": ["The indices and the reflectance, at normal incidence, hold well below the gap and above the vibrations, and the polarisability is by Clausius and Mossotti's relation. A single permittivity is a mean over directions, and the single index and the reflectance follow from the mean electronic permittivity. The principal indices are listed lowest first, and the birefringence is their spread.", "Tensors have x along a and y in the plane of a and b, and a Born tensor is that of the atom at its site's listed position, with a row for each direction of the field. An element's sites are numbered in the structure's order.", "The structure's stability wasn't tested in HSE06.", "The values leave out spin–orbit coupling.", "The remaining notes are on the crystal's structure and ground state.", "In a wide-gap oxide of Ti, V, Nb, Ta, Mo or W, the gap in r²SCAN is typically 0 to 15% below the measured edge of absorption, by our tests.", "With spin–orbit coupling a gap in r²SCAN is usually too narrow, so it needn't be nearer the real one than the gap without."], "structure": {"cell": {"a": 5.561, "c": 7.927}, "sites": [["Sr", "4d", 0, 0.5, 0.25], ["Ga", "2a", 0, 0, 0], ["Ta", "2b", 0, 0, 0.5], ["O", "4e", 0, 0, 0.2502], ["O", "8h", 0.2222, 0.2777, 0]], "relaxed_in": "r²SCAN", "starting_structure": "a measured one from the Crystallography Open Database"}, "values": {"electronic_permittivity": 3.99, "refractive_index": 2.0, "principal_refractive_indices": [1.994, 1.994, 2.002], "birefringence": 0.008, "reflectance_below_the_gap": 0.111, "electronic_polarisability_Å3_per_formula_unit": 14.6, "electronic_permittivity_tensor": [[3.98, 0, 0], [0, 3.98, 0], [0, 0, 4.01]], "born_charges_e": [{"site": "Sr", "mean": 2.55, "tensor": [[2.52, -0.04, 0], [0.04, 2.52, 0], [0, 0, 2.6]]}, {"site": "Ga", "mean": 4.11, "tensor": [[4.11, 0.18, 0], [-0.18, 4.11, 0], [0, 0, 4.13]]}, {"site": "Ta", "mean": 6.32, "tensor": [[6.32, -0.11, 0], [0.11, 6.32, 0], [0, 0, 6.32]]}, {"site": "O1", "mean": -2.59, "tensor": [[-1.86, -0.03, 0], [0.03, -1.86, 0], [0, 0, -4.03]]}, {"site": "O2", "mean": -2.59, "tensor": [[-3.12, -1.05, 0], [-1.08, -2.74, 0], [0, 0, -1.89]]}]}, "ground_state": {"method": "r²SCAN", "program": "dft", "energy_above_hull_meV_per_atom": 0, "magnetic_order": "none"}, "run_times": {"this_property": ["HSE06 single point (10 atoms, 3×3×3 k-mesh): 6 s on 16 vCPUs (AMD EPYC).", "HSE06 DFPT permittivity and Born charges with their ground state (10 atoms, 3×3×3 k-mesh, 4×4×4 k-mesh for the field's response in a reduced basis, 3×3×3 k-mesh for the exact exchange in that response): 4.9 min on 16 vCPUs (AMD EPYC).", "Together these used 80 vCPU-minutes."]}}